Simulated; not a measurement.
{"formula": "Zr6RuSn2", "space_group": "P-62m", "property": "Mössbauer parameters", "of": {"nucleus": "99Ru"}, "method": {"name": "r²SCAN", "program": "dft", "known_error": "In our tests its isomer shifts missed 11 measured ones by 0.06 mm/s on average, of a range of 1.9."}, "notes": ["The parameters are for atoms at rest. Velocities are for the γ ray of 89.4 keV. The coupling is eQVzz, for the excited level's tabulated quadrupole moment Q of +231 mb (Stone, IAEA, INDC(NDS)-0833, 2021).", "The isomer shift is against Ru metal, from the density at the nucleus by a straight line that is fitted to the measured shifts of 11 sites. Four of those are complex ions, which we calculated in salts of our own choice. We haven't compared this nucleus's calculated couplings with measured ones.", "Spin–orbit coupling is left out, which can move the gradients at and beside Sn. In our tests it moved some heavy elements' by next to nothing, and Bi's in Bi₂Se₃ by over half."], "structure": {"cell": {"a": 8.068, "c": 3.492}, "sites": [["Zr", "3f", 0.3979, 0, 0], ["Zr", "3g", 0.7512, 0, 0.5], ["Ru", "1a", 0, 0, 0], ["Sn", "2d", "1/3", "2/3", 0.5]], "relaxed_in": "r²SCAN", "starting_structure": "a calculated one from the Alexandria database"}, "values": {"sites": {"Ru": {"isomer_shift_mm_per_s": 0.27, "quadrupole_coupling_mm_per_s": 1.31, "Vzz_1e21_V_per_m2": 16.9, "asymmetry": 0, "Vzz_axis": "along c"}}}, "ground_state": {"method": "r²SCAN", "program": "dft", "energy_above_hull_meV_per_atom": 29, "magnetic_order": "none"}, "notes_on_the_results": {"notes": ["By Löwdin's projections, Ru's d orbitals hold 7.39 electrons, and dxy + dx²−y² − (dxz + dyz)/2 − dz² is +0.01, with z along the axis of Vzz. These counts move charge from anions to cations, so they compare only between sites with like neighbours, and to about 0.03 electron. A positive imbalance makes Vzz more positive, but uneven p orbitals, which aren't counted, often outweigh it."]}, "run_times": {"this_property": ["r²SCAN single point with electric field gradients (9 atoms, 2,300 k-points): 20 s on 16 vCPUs (AMD EPYC).", "r²SCAN single point with electric field gradients (9 atoms, 1,152 k-points): 40 s on 4 vCPUs (AMD EPYC).", "r²SCAN single point (9 atoms, 504 k-points): 34 s on 4 vCPUs (AMD EPYC).", "Together these used 10 vCPU-minutes."]}}